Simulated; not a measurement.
{"material": "amorphous SiO₂/largely crystalline HfO₂ with an oxide layer of 75% Gd and 25% Sr", "family": "dipole layers between amorphous silica and largely crystalline hafnia", "design": {"dopant": "Sr", "codopant": "Gd", "share": 75}, "added_cations_1e14_per_cm2": {"Gd": 5.44, "Sr": 1.81}, "method": "Learned potentials made this structure. NEP89 quenched the two films, and PET-MAD relaxed them, and then, with every mass set to 25 u, melted the middle of the stack at 5000 K, held it at 3200 K for 4.5 ps, cooled it to 1400 K in 9 ps and then to 100 K, and relaxed it. r²SCAN in VASP at 420 eV (PAW, Γ point, dipole correction) then relaxed it for up to 12 steps, towards 0.12 eV/Å. Atoms tagged 0 stayed where the potentials put them, and those tagged 2 moved as one body. A threshold shift is the vacuum step of a blank, which is the same stack with a layer of HfO₂, less this stack's. The learned potential is poor for open 4f shells, so it melted Y in place of Gd, and only the DFT relaxation tells the two apart. There Gd is trivalent, with its 4f electrons held in the core, so their levels are left out of the gap. Our DFT code has no PAW file of Eu, Gd or Yb with 4f in the core, so VASP calculated these cells. The undoped ones are our DFT code's.", "check_against_measurements": "This method missed its check: for six elements, differences between mean shifts were 0.32 V off, where 0.25 was allowed and predicting no change gives 0.44. That supports a large change's direction, and not its size. The other quantities are unchecked. Measured with Gd alone, in other stacks: about −0.35 V from a cap of unknown dose, though +0.11 V without the gate's silicon overlayer (Caraveo-Frescas et al., Applied Physics Letters, 2012). Measured with Sr alone, in other stacks: the most negative of five caps of unknown dose (Kirsch et al., Applied Physics Letters, 2008), whose shifts were 0.25 to 0.6 V in size (Sivasubramani et al., VLSI Symposium 2007).", "limits": "There is no silicon channel, gate metal or fixed charge, and the layer was put at the interface by hand. The potentials have no explicit long-range electrostatics. PET-MAD's energies favour large dipoles more than r²SCAN's do, so it probably exaggerates differences between layers. The slab's free faces can set its gap. The melt's height is fixed by an assumed volume for each oxide, which the added thickness mostly repeats.", "note": "This is one small glass. Its step scatters from glass to glass by 0.6 to 1.2 V, depending on the layer, so only the mean of many is a prediction. A state's shares are of its weight inside VASP's PAW spheres, and another division would give other shares.", "zero_of_the_shifts": "The blank only adds HfO₂ to HfO₂, which should shift nothing, yet its vacuum step lies 0.26 ± 0.05 V from that of the stack with no layer, for an unknown cause. So the zero of these shifts is unsure by about that much, and those from the blank were mostly more negative than the measured ones.", "threshold_shift_of_all_cells_V": {"mean": -0.618, "standard_error": 0.074, "cells": 128, "mean_from_the_stack_with_no_layer": -0.353}, "r2SCAN": {"vacuum_step_hafnia_less_silica_eV": -1.53, "slab_gap_eV": 4.135, "highest_filled_state_shares": {"O": 0.94, "Si": 0.0, "Hf": 0.03, "Sr": 0.0, "Gd": 0.02}, "lowest_empty_state_shares": {"O": 0.15, "Si": 0.0, "Hf": 0.84, "Sr": 0.0, "Gd": 0.02}, "threshold_shift_V": 0.179, "largest_force_left_eV_per_angstrom": 0.078, "dopants": {"Gd": {"effective_coordination_number": 4.96, "oxygen_bond_angstrom": 2.278, "share_of_its_oxygens_on_Si": 0.35, "share_of_its_oxygens_on_Hf": 0.73}, "Sr": {"effective_coordination_number": 5.19, "oxygen_bond_angstrom": 2.518, "share_of_its_oxygens_on_Si": 0.44, "share_of_its_oxygens_on_Hf": 0.56}}, "Si_O_Si_bridges": 42, "oxygens_on_one_Si": 12, "O_O_bonds": 0}, "structure_from_the_learned_potentials": {"cell_angstrom": [10.5, 10.5, 29.0], "elements": "O O O O Si O O Si O Si O Si O O O O O Si Si O O Si Si Si O Si O O O Si O O O Si Si O O O Si O Si O O Si O Si O O Si O O O O O Si O O O O O O Si O Si Si O O O Si O O Si O O Hf O O O O O Hf O Hf Hf O O O Hf Hf O Hf Hf O O Hf Hf O O O O O O O O O Hf O O Hf Hf O O O O O O O Hf O O O Hf Hf Hf O Hf Hf O O O Hf O O O Hf O O O Hf O Hf O Hf O O O O Sr Gd Gd Gd O O O O O Gd O Gd Gd O Sr O", "tags": "1110101011001110101010100111111101010000011100000000000110011100111100011122121222121121222221111111221212212122121121211121112222122112211121221111111111111111111", "positions_angstrom": [[6.264, 10.197, 12.134], [7.818, 8.177, 9.744], [9.586, 2.333, 11.961], [5.884, 2.443, 5.504], [0.405, 2.803, 11.133], [0.564, 1.267, 5.419], [6.842, 2.219, 11.959], [8.22, 1.629, 8.304], [9.028, 5.966, 9.186], [3.196, 5.866, 10.275], [4.979, 0.571, 7.269], [3.121, 4.092, 7.687], [5.623, 0.852, 9.916], [0.756, 8.85, 10.242], [2.423, 10.395, 11.698], [8.508, 2.124, 5.264], [0.575, 8.16, 15.678], [9.2, 8.319, 5.881], [1.696, 8.18, 9.033], [8.0, 7.351, 5.275], [4.33, 1.602, 12.109], [5.835, 0.018, 8.522], [1.965, 8.917, 16.171], [1.862, 1.843, 8.781], [3.276, 1.653, 5.635], [4.398, 7.989, 8.961], [8.317, 1.994, 9.84], [3.39, 4.714, 9.156], [5.338, 8.298, 13.774], [6.508, 9.36, 13.499], [8.124, 4.363, 11.084], [1.902, 6.672, 9.611], [7.012, 6.582, 7.552], [9.366, 5.361, 10.65], [3.934, 6.487, 6.174], [3.119, 8.951, 9.234], [9.583, 1.3, 7.501], [5.411, 6.386, 5.479], [4.66, 1.943, 6.454], [0.157, 7.94, 5.232], [6.974, 6.236, 5.951], [0.061, 9.491, 12.617], [3.102, 1.699, 9.802], [8.179, 2.767, 11.246], [1.915, 0.639, 7.69], [9.534, 1.0, 5.897], [1.792, 3.168, 7.819], [2.84, 7.321, 5.314], [8.152, 7.243, 8.512], [7.395, 0.229, 8.116], [2.162, 9.77, 5.429], [4.149, 7.168, 7.615], [7.429, 4.682, 5.633], [3.195, 5.057, 6.399], [1.643, 8.293, 5.812], [1.955, 10.494, 16.017], [4.49, 6.921, 10.172], [9.048, 9.944, 5.63], [7.467, 2.858, 7.546], [9.568, 6.518, 11.754], [3.183, 5.388, 11.793], [5.762, 1.096, 11.499], [4.41, 3.12, 7.543], [1.981, 0.748, 6.044], [2.903, 1.374, 11.37], [0.587, 1.892, 9.792], [5.626, 8.965, 8.748], [1.792, 2.457, 11.978], [7.337, 3.072, 5.938], [9.196, 7.953, 7.484], [1.437, 8.235, 7.408], [1.41, 9.128, 11.846], [2.604, 5.39, 14.841], [3.915, 1.876, 15.999], [2.114, 0.552, 23.34], [0.362, 6.951, 23.764], [8.383, 0.345, 19.214], [2.118, 9.799, 21.756], [0.563, 2.325, 16.586], [5.615, 9.806, 21.752], [9.114, 0.554, 23.338], [5.615, 7.279, 21.953], [9.688, 3.823, 15.942], [5.614, 0.556, 23.337], [7.096, 8.383, 20.042], [5.228, 6.17, 15.355], [5.614, 2.029, 21.947], [6.71, 5.626, 16.585], [7.366, 8.393, 22.236], [7.365, 4.511, 23.709], [5.614, 5.806, 23.341], [0.366, 3.139, 22.238], [3.866, 4.51, 23.713], [2.641, 3.52, 17.846], [8.972, 9.022, 19.584], [9.639, 1.387, 17.977], [5.322, 4.291, 17.282], [6.887, 5.59, 18.862], [0.884, 0.595, 18.719], [1.759, 5.938, 18.363], [0.365, 4.509, 23.709], [9.115, 7.274, 21.943], [1.896, 8.528, 17.804], [7.368, 6.953, 23.763], [5.904, 1.944, 18.49], [7.366, 3.143, 22.235], [2.115, 7.272, 21.95], [10.072, 5.708, 16.396], [3.864, 8.391, 22.24], [8.987, 4.564, 19.629], [7.365, 9.761, 23.711], [0.363, 9.758, 23.707], [4.156, 5.521, 19.526], [2.115, 2.022, 21.948], [0.361, 3.701, 20.061], [3.312, 8.163, 15.617], [3.863, 6.952, 23.768], [0.224, 7.05, 17.706], [9.116, 2.025, 21.949], [9.481, 6.44, 19.145], [3.847, 3.134, 20.178], [2.265, 4.404, 19.592], [3.864, 3.142, 22.238], [2.45, 1.542, 17.332], [5.668, 9.943, 17.331], [2.144, 9.619, 19.527], [2.114, 5.802, 23.342], [5.614, 4.557, 21.754], [3.864, 1.702, 23.764], [3.866, 9.76, 23.713], [5.442, 7.01, 19.542], [7.364, 1.703, 23.762], [9.112, 9.802, 21.753], [3.991, 8.532, 20.066], [5.583, 3.784, 19.27], [9.116, 4.551, 21.752], [0.365, 1.7, 23.767], [9.466, 8.772, 17.693], [5.421, 8.436, 15.988], [9.07, 3.318, 18.044], [9.114, 5.805, 23.336], [7.388, 3.408, 20.19], [0.366, 8.388, 22.235], [2.117, 4.551, 21.757], [8.005, 8.752, 13.43], [5.054, 7.256, 17.653], [0.197, 4.356, 10.712], [2.232, 3.033, 14.367], [3.506, 5.553, 16.823], [8.984, 8.578, 11.453], [6.012, 1.469, 16.384], [8.585, 0.852, 16.389], [2.16, 7.901, 12.558], [7.318, 7.644, 16.136], [0.403, 8.61, 20.121], [6.489, 10.187, 14.911], [3.766, 6.701, 13.507], [0.025, 3.952, 14.232], [8.787, 9.277, 15.642], [5.611, 0.035, 19.439], [3.453, 0.475, 18.828], [0.422, 6.31, 13.895], [7.712, 4.169, 15.719]]}, "structure_after_r2SCAN": {"cell_angstrom": [10.5, 10.5, 29.0], "elements": "O O O O Si O O Si O Si O Si O O O O O Si Si O O Si Si Si O Si O O O Si O O O Si Si O O O Si O Si O O Si O Si O O Si O O O O O Si O O O O O O Si O Si Si O O O Si O O Si O O Hf O O O O O Hf O Hf Hf O O O Hf Hf O Hf Hf O O Hf Hf O O O O O O O O O Hf O O Hf Hf O O O O O O O Hf O O O Hf Hf Hf O Hf Hf O O O Hf O O O Hf O O O Hf O Hf O Hf O O O O Sr Gd Gd Gd O O O O O Gd O Gd Gd O Sr O", "tags": "1110101011001110101010100111111101010000011100000000000110011100111100011122121222121121222221111111221212212122121121211121112222122112211121221111111111111111111", "positions_angstrom": [[6.261, 10.227, 12.033], [7.732, 8.173, 9.707], [9.563, 2.389, 11.947], [5.884, 2.443, 5.504], [0.368, 2.868, 11.093], [0.564, 1.267, 5.419], [6.803, 2.265, 11.925], [8.22, 1.629, 8.304], [9.021, 5.978, 9.169], [3.13, 5.877, 10.258], [4.979, 0.571, 7.269], [3.121, 4.092, 7.687], [5.613, 0.921, 9.865], [0.683, 8.945, 10.149], [2.283, 10.469, 11.708], [8.508, 2.124, 5.264], [0.151, 8.538, 15.668], [9.2, 8.319, 5.881], [1.656, 8.215, 9.027], [8.0, 7.351, 5.275], [4.299, 1.584, 12.099], [5.835, 0.018, 8.522], [1.532, 9.296, 16.159], [1.862, 1.843, 8.781], [3.276, 1.653, 5.635], [4.364, 7.996, 8.965], [8.305, 2.022, 9.836], [3.363, 4.736, 9.141], [4.99, 8.564, 13.741], [6.26, 9.503, 13.495], [8.078, 4.413, 11.077], [1.847, 6.705, 9.615], [7.012, 6.582, 7.552], [9.311, 5.435, 10.662], [3.934, 6.487, 6.174], [3.09, 8.964, 9.237], [9.583, 1.3, 7.501], [5.411, 6.386, 5.479], [4.66, 1.943, 6.454], [0.157, 7.94, 5.232], [6.974, 6.236, 5.951], [-0.122, 9.601, 12.517], [3.079, 1.718, 9.824], [8.15, 2.819, 11.232], [1.915, 0.639, 7.69], [9.534, 1.0, 5.897], [1.792, 3.168, 7.819], [2.84, 7.321, 5.314], [8.152, 7.243, 8.512], [7.395, 0.229, 8.116], [2.162, 9.77, 5.429], [4.149, 7.168, 7.615], [7.429, 4.682, 5.633], [3.195, 5.057, 6.399], [1.643, 8.293, 5.812], [1.476, 10.877, 15.998], [4.429, 6.935, 10.188], [9.048, 9.944, 5.63], [7.467, 2.858, 7.546], [9.409, 6.65, 11.718], [3.098, 5.368, 11.764], [5.727, 1.149, 11.444], [4.41, 3.12, 7.543], [1.981, 0.748, 6.044], [2.844, 1.42, 11.395], [0.567, 1.94, 9.771], [5.586, 8.983, 8.779], [1.749, 2.542, 11.962], [7.337, 3.072, 5.938], [9.196, 7.953, 7.484], [1.437, 8.235, 7.408], [1.23, 9.222, 11.752], [2.233, 5.672, 14.775], [3.429, 2.254, 15.954], [1.61, 0.935, 23.263], [-0.142, 7.333, 23.687], [7.924, 0.737, 19.143], [1.614, 10.181, 21.679], [0.098, 2.714, 16.559], [5.111, 10.189, 21.675], [8.609, 0.936, 23.261], [5.11, 7.662, 21.876], [9.256, 4.234, 15.911], [5.11, 0.938, 23.26], [6.607, 8.768, 19.974], [4.82, 6.536, 15.369], [5.11, 2.412, 21.87], [6.277, 6.028, 16.618], [6.861, 8.775, 22.159], [6.861, 4.893, 23.632], [5.11, 6.188, 23.264], [-0.138, 3.521, 22.161], [3.362, 4.892, 23.636], [2.155, 3.889, 17.806], [8.478, 9.429, 19.549], [9.185, 1.796, 17.929], [4.896, 4.65, 17.253], [6.407, 5.968, 18.872], [0.412, 0.979, 18.675], [1.3, 6.325, 18.379], [-0.14, 4.891, 23.632], [8.611, 7.657, 21.866], [1.433, 8.909, 17.79], [6.863, 7.335, 23.686], [5.4, 2.329, 18.442], [6.861, 3.525, 22.158], [1.61, 7.654, 21.873], [9.738, 6.079, 16.378], [3.359, 8.773, 22.163], [8.488, 4.924, 19.572], [6.861, 10.143, 23.634], [-0.141, 10.14, 23.63], [3.676, 5.883, 19.453], [1.61, 2.404, 21.872], [-0.138, 4.047, 19.999], [2.891, 8.553, 15.635], [3.358, 7.334, 23.691], [-0.214, 7.427, 17.718], [8.612, 2.407, 21.872], [9.008, 6.766, 19.084], [3.35, 3.51, 20.12], [1.769, 4.768, 19.54], [3.36, 3.524, 22.161], [1.982, 1.915, 17.296], [5.178, 10.35, 17.207], [1.646, 10.007, 19.48], [1.61, 6.184, 23.265], [5.11, 4.94, 21.677], [3.36, 2.084, 23.687], [3.362, 10.142, 23.636], [4.948, 7.374, 19.514], [6.859, 2.086, 23.685], [8.608, 10.184, 21.676], [3.485, 8.894, 20.013], [5.092, 4.158, 19.231], [8.611, 4.934, 21.675], [-0.14, 2.082, 23.69], [9.021, 9.115, 17.696], [4.975, 8.791, 15.947], [8.577, 3.71, 17.977], [8.61, 6.187, 23.258], [6.893, 3.768, 20.129], [-0.139, 8.77, 22.158], [1.613, 4.933, 21.68], [7.723, 8.796, 13.535], [4.622, 7.64, 17.632], [0.147, 4.433, 10.724], [1.744, 3.328, 14.334], [3.057, 5.916, 16.804], [8.67, 8.721, 11.513], [5.563, 1.898, 16.32], [8.158, 1.236, 16.362], [1.928, 7.966, 12.465], [6.864, 8.009, 16.197], [-0.09, 8.979, 20.061], [6.191, 10.461, 14.816], [3.541, 6.804, 13.406], [-0.425, 4.323, 14.198], [8.402, 9.622, 15.655], [5.123, 0.387, 19.361], [2.962, 0.832, 18.765], [0.1, 6.694, 13.917], [7.3, 4.638, 15.695]]}, "run_times": ["melt and quench of 2 cells with the learned potential PET-MAD, 64 runs (163 atoms): 2,127 to 6,183 s each on 4 vCPUs (AMD EPYC, Intel Xeon).", "r²SCAN relaxation in VASP, 128 runs (163 atoms): 764 to 6,133 s each on 16 vCPUs (AMD EPYC, Intel Xeon).", "HSE06 single point in VASP, 4 runs (163 atoms): 1,410 to 1,821 s each on 16 vCPUs (AMD EPYC, Intel Xeon)."]}